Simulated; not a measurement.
{"formula": "Ba3CuSb2O9", "space_group": "C2/m", "property": "band gap and magnetic moments under pressure", "method": {"name": "r²SCAN, from cells of slightly less and more volume with the shape and atoms relaxed, at 0 K", "program": "dft", "known_error": "In our tests of r²SCAN on nine mostly stiff crystals without moments, the gap's dE/d ln V was on average 1.0 eV from the measured one and its dE/dP 7 meV per GPa, though a soft crystal's error per GPa can be many times that, and those tests say nothing of a magnet's slopes."}, "notes": ["The slopes leave out spin–orbit coupling, which can change them.", "The remaining notes are on the crystal's structure and ground state.", "r²SCAN can choose the wrong magnetic order, or give one to a crystal that really has none."], "caution": "Some of these results are doubtful; see the notes after them.", "structure": {"cell": {"a": 9.906, "b": 5.826, "c": 7.114, "beta": 92.2}, "sites": [["Ba", "2a", 0, 0, 0], ["Ba", "4i", 0.3355, 0, 0.3453], ["Cu", "2c", 0, 0, 0.5], ["Sb", "4i", 0.3297, 0, 0.8282], ["O", "2b", 0, 0.5, 0], ["O", "4e", 0.25, 0.25, 0], ["O", "4i", 0.1592, 0, 0.6755], ["O", "8j", 0.0933, 0.2584, 0.3222]], "relaxed_in": "r²SCAN", "starting_structure": "a calculated one from the Alexandria database"}, "values": {"gap_slope_with_pressure_meV_per_GPa": 3.4, "gap_slope_with_log_volume_eV": -0.45, "least_direct_gap_slope_with_log_volume_eV": -0.45, "log_moment_slope_with_log_volume": -0.13, "hydrostatic_bulk_modulus_GPa": 134}, "ground_state": {"method": "r²SCAN", "program": "dft", "energy_above_hull_meV_per_atom": 7, "band_gap_eV": 0.33, "band_gap_with_spin_orbit_eV": 0.33, "magnetic_order": "antiferromagnetic"}, "notes_on_the_results": {"notes": ["With 1% less and more volume (steps of 0.01 in ln V), and the shape and atoms relaxed, in the same magnetic order, the pressure changes by +1.38 and −1.31 GPa, which is a bulk modulus of 134 GPa. Each 1% of volume changes a by 0.30%, b by 0.38% and c by 0.33%, and the angles too.", "The r²SCAN gap changes by +5 meV when squeezed and by −4 meV when stretched, so dE/d ln V is −0.45 eV and dE/dP is 3.4 meV per GPa.", "The least direct gap changes by +5 meV when squeezed and by −4 meV when stretched, so its dE/d ln V is −0.45 eV and its dE/dP is 3.4 meV per GPa.", "The integral of the spin density's size, which is 0.06 μB per atom, changes by +0.13% when squeezed and by −0.14% when stretched, so d ln m/d ln V is −0.13.", "In this method a strain lowers the structure's energy, so it is mechanically unstable, and these results are for it with its symmetry kept.", "A slope of under 1 eV in the volume is within the method's error, so even its sign is unsure.", "The remaining notes are on the crystal's structure and ground state.", "The crystal's relaxation began in space group P-3m1 with 15 atoms in the primitive cell, and didn't keep that symmetry.", "Against the structure on which the magnetic orders were first compared, the lowest one's relaxation strains the crystal by up to 2.3% and shifts atoms by up to 0.11 Å.", "The ground state's band edges weren't searched for again with spin–orbit coupling, so its gap with that may be too wide.", "Without a U, the gap in r²SCAN of a compound with moments on an open d shell can be several times too narrow."]}, "run_times": {"this_property": ["r²SCAN relaxation in a fixed cell, 7 runs (30 atoms, 96 k-points, spin-polarised): from 26 s (1 step) to 66 s (5 steps) on 16 vCPUs, summing to 5.0 min.", "r²SCAN single point with band energies, 3 runs (30 atoms, 96 k-points, bands at 32 k-points, spin-polarised): 34 to 43 s each on 16 vCPUs (AMD EPYC), summing to 1.9 min.", "Together these used 1.8 vCPU-hours."]}}